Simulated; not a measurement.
{"formula": "LaCeBr5", "space_group": "P2_1/m", "property": "orbital make-up of the electronic states", "method": {"name": "r²SCAN+U (U = 1 eV on Ce), with Löwdin's projections of the states", "program": "dft", "known_error": "We haven't tested it with a U on an f shell, and without a U another choice of orbitals often changes a share by 10 to 60% of itself, and typically moves a centre by 0.1 eV, or by 0.3 for an early metal's d and 0.7 for a metal's p."}, "notes": ["The DFT code projects the states on free atoms' orbitals, made orthogonal by Löwdin's method, and our own script averages over energy, so counts and shares are approximate.", "A shell's centre is the mean energy of the middle 80% of its filled states, over all its element's atoms, and its marks are the means around their 10% and 90% points. Its count includes its share of the bonds, so a formally empty shell has one too.", "The U lowers the filled states of the shell that it acts on and raises the empty ones, so these figures depend on its size.", "The shares of the highest filled and the lowest empty state are means over any states that are degenerate with them. Those within 0.3 eV can differ, since a flatter band nearby can outweigh that state.", "The rest of the states lies in shells that aren't named, such as most elements' outer s, or in no orbital, as between the atoms. Most metals' empty p shells aren't projected on, so their neighbours' counts and shares take in part of that weight.", "The d shells of La and Ce are wide enough to take in part of the neighbours' states, so their weight in the filled states can be too high.", "The f shell of La is empty in the free atom, so its count is mixed in from other states, and its weight in the filled states depends much on the projection.", "These states are calculated without spin–orbit coupling, which would split Br 4p and Ce 4f.", "The remaining notes are on the crystal's structure and ground state.", "In our tests on UO₂, CeO₂ and CeF₃, the gap in r²SCAN+U was about 1 to 3 eV too narrow (against the measured gaps in Chen and Kaltsoyannis, J. Phys. Chem. C 126, 11426, 2022; Lukens et al., Chemical Science, 2023; and Itoh et al., Journal of Luminescence, 2009).", "r²SCAN+U can choose the wrong magnetic order, or give one to a crystal that really has none."], "caution": "The crystal's structure or ground state is in some doubt; see the notes after the results.", "structure": {"cell": {"a": 7.887, "b": 4.281, "c": 13.595, "beta": 90.91}, "sites": [["La", "2e", 0.068, 0.25, 0.3365], ["Ce", "2e", 0.5713, 0.25, 0.843], ["Br", "2e", 0.1508, 0.25, 0.5677], ["Br", "2e", 0.3095, 0.25, 0.0124], ["Br", "2e", 0.6573, 0.25, 0.6239], ["Br", "2e", 0.6689, 0.25, 0.2294], ["Br", "2e", 0.9554, 0.25, 0.8238]], "relaxed_in": "r²SCAN+U (U = 1 eV on Ce)", "starting_structure": "a calculated one from the Alexandria database"}, "values": {"filled_shells": {"La 5d": {"electrons_per_atom": 1.7, "centre_eV": null, "lower_mark_eV": null, "upper_mark_eV": -0.6}, "La 4f": {"electrons_per_atom": 0.2, "centre_eV": -3.26, "lower_mark_eV": -5.1, "upper_mark_eV": -0.1}, "Ce 5d": {"electrons_per_atom": 1.7, "centre_eV": null, "lower_mark_eV": null, "upper_mark_eV": -0.1}, "Ce 4f": {"electrons_per_atom": 1.2, "centre_eV": -1.41, "lower_mark_eV": -2.7, "upper_mark_eV": -0.6}, "Br 4p": {"electrons_per_atom": 5.3, "centre_eV": -4.53, "lower_mark_eV": -5.6, "upper_mark_eV": -3.5}}, "shares_within_0.3_eV_of_the_valence_band_top_percent": {"Ce 5d": 39, "La 5d": 25, "Ce 4f": 14, "Br 4p": 7, "La 4f": 6, "the rest": 8}, "shares_within_0.3_eV_of_the_conduction_band_bottom_percent": {"Ce 4f": 87, "La 5d": 5, "Ce 5d": 4, "La 4f": 2, "Br 4p": 2, "the rest": 1}, "shares_of_the_highest_filled_state_percent": {"Ce 5d": 43, "La 5d": 24, "Ce 4f": 16, "Br 4p": 9, "La 4f": 2, "the rest": 7}, "shares_of_the_lowest_empty_state_percent": {"Ce 4f": 97, "Br 4p": 1}, "other_spins_edge_below_the_valence_band_top_eV": 3.16, "other_spins_edge_above_the_conduction_band_bottom_eV": 0.08, "top_and_bottom_have_opposite_spins": false}, "ground_state": {"method": "r²SCAN+U", "program": "dft", "energy_above_hull_meV_per_atom": 1, "magnetic_order": "ferromagnetic", "kind_of_order_is_decided_in_this_method": false}, "notes_on_the_results": {"notes": ["Part of La 5d lies far down, among the s bands, which pull its lower mark down to −13.0 eV, and can pull its centre too, which comes out at −5.00 eV, so neither is given as a value.", "Part of Ce 5d lies far down, among the s bands, which pull its lower mark down to −12.3 eV, and can pull its centre too, which comes out at −4.29 eV, so neither is given as a value.", "Energies are from the valence-band top, and states are counted down to −12 eV, or −17 for La 5d, Ce 5d and Br 4p. A shell may have gaps between its marks, so its centre is a mean and needn't be a level. Weight in a distant band can pull a mark far out, and the centre too.", "The remaining notes are on the crystal's structure and ground state.", "The magnetic order is undecided, since the lowest states are too close to rank with confidence.", "The gap depends on the order: in r²SCAN+U and on the same k-points, another state, with opposed spins and no net moment, has a gap that is 0.08 eV wider.", "The electrons with a U may settle in several states, and this is the lowest that a search found in this cell."]}, "run_times": {"this_property": ["r²SCAN+U single point with density of states (14 atoms, 84 k-points, 364-point k-mesh for the density of states, spin-polarised): 2.9 min on 16 vCPUs (Intel Xeon)."]}}